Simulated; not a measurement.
{"material": "amorphous Hf₈₉Ba₁₁ oxide", "nominal_atomic_percent": {"Ba": 3.81, "Hf": 30.8, "O": 65.4}, "how_its_cells_were_made": "The learned potential PET-MAD-S 1.6 cooled 6 melts of about 101 atoms (starting temperature 4100 to 4500 K) at 90 to 99 K/ps, with its pressure corrected to DFT's, to 45% of their starting temperature, and then to 300 K in a few ps. VASP, in r²SCAN+rVV10 without spin, then relaxed each glass's atoms and volume at 0 K. Springs kept the hot anions from pairing. So fast a quench leaves more disorder than a real glass has, and the composition may really crystallise or unmix.", "cell": "Number 2 of 6. One cell's values scatter about the glass's.", "atoms_in_the_cell": {"Ba": 4, "Hf": 31, "O": 66}, "structure": {"method": "A learned potential's quench, last relaxed in r²SCAN+rVV10 by our DFT code.", "cubic_cell_side_angstrom": 11.063, "positions_angstrom": {"Ba": [[8.65, 8.72, 9.1], [2.43, 3.52, 3.12], [0.35, 1.06, 7.72], [0.13, 4.47, 10.25]], "Hf": [[6.5, 5.4, 9.39], [2.88, 7.38, 2.69], [3.89, 3.56, 6.99], [5.67, 8.7, 1.97], [6.63, 2.59, 7.98], [9.42, 3.5, 5.57], [10.06, 6.07, 7.07], [9.44, 3.47, 2.33], [2.57, 10.54, 3.89], [3.28, 2.05, 9.99], [10.5, 0.38, 4.17], [5.74, 5.41, 2.46], [6.6, 6.23, 6.04], [8.66, 8.7, 4.25], [5.01, 8.12, 8.5], [0.13, 8.86, 6.09], [4.85, 8.89, 5.21], [6.24, 2.92, 4.7], [3.56, 5.68, 10.93], [8.62, 6.53, 1.15], [3.2, 9.73, 11.03], [2.51, 6.55, 5.9], [0.75, 1.21, 0.81], [1.22, 8.05, 9.11], [0.17, 9.06, 1.63], [8.61, 11.03, 1.49], [6.1, 0.06, 10.44], [6.8, 3.1, 0.6], [4.46, 0.34, 7.38], [5.16, 0.94, 2.46], [10.97, 6.29, 3.49]], "O": [[10.57, 4.36, 4.05], [5.92, 4.58, 7.25], [0.96, 0.3, 2.8], [10.57, 1.9, 5.43], [6.4, 0.7, 8.53], [8.4, 5.39, 6.1], [8.15, 3.31, 3.96], [0.34, 2.94, 1.6], [9.36, 7.89, 6.27], [6.91, 1.08, 1.28], [0.01, 9.52, 8.05], [4.96, 10.38, 0.98], [2.84, 3.85, 10.83], [6.78, 7.01, 8.02], [7.76, 2.62, 6.37], [1.89, 6.42, 10.16], [7.38, 9.57, 2.55], [9.43, 1.38, 2.77], [0.99, 7.13, 1.93], [2.33, 9.36, 2.16], [3.94, 7.89, 0.82], [3.39, 1.19, 3.32], [8.79, 2.7, 0.58], [2.67, 0.66, 0.52], [5.54, 3.19, 2.52], [6.67, 7.02, 1.53], [9.73, 9.9, 2.83], [4.54, 7.11, 6.32], [5.08, 1.88, 0.04], [4.92, 7.36, 3.35], [7.31, 3.53, 9.61], [4.22, 3.63, 5.06], [8.99, 6.95, 3.28], [11.05, 8.31, 4.02], [0.36, 6.45, 5.72], [6.82, 8.13, 5.09], [3.2, 8.7, 9.22], [3.7, 10.62, 5.71], [5.89, 9.1, 9.94], [5.61, 4.86, 0.16], [9.72, 8.13, 0.69], [2.88, 8.38, 4.58], [9.5, 10.2, 5.4], [3.71, 5.55, 1.92], [5.4, 9.55, 7.12], [5.31, 1.92, 6.49], [10.64, 6.83, 8.78], [2.9, 1.8, 7.7], [6.27, 1.1, 4.03], [1.8, 7.97, 7.1], [6.21, 5.16, 4.38], [1.11, 1.94, 9.99], [10.34, 4.09, 7.34], [2.55, 4.99, 7.08], [7.98, 10.59, 10.68], [4.02, 0.06, 9.45], [1.24, 9.2, 10.83], [7.63, 4.64, 1.78], [4.65, 6.28, 9.32], [8.1, 6.18, 10.28], [4.73, 3.08, 8.84], [1.04, 10.57, 5.31], [10.47, 10.86, 0.58], [10.18, 5.33, 1.61], [4.76, 9.97, 3.42], [2.07, 5.96, 3.99]]}}, "density": {"method": "The volume that VASP's r²SCAN+rVV10 gave after the learned potential's quench.", "known_error": "It was 4% from the measured density (root mean square) in 45 oxide glasses and dense films.", "g_per_cm3": 8.75}, "thermal_conductivity": {"method": "Calculated by the harmonic theory of Allen and Feldman, in r²SCAN+rVV10 without spin, by our plane-wave PAW DFT code. That relaxed the cell's atoms again at its volume, to 0.003 eV/Å, and found its force constants by perturbation theory, at 500 eV and Γ. They were interpolated to 4×4×4 wavevectors, with the long-ranged forces of the Born charges. A mode's diffusivity sums its couplings to the others by the heat flux, and we gave that sum's delta function a Gaussian's standard deviation of 1.1 meV, which is four spacings of the lower half of the modes. The modes have Bose–Einstein statistics, and the structure is frozen at every temperature. Anharmonicity, the long free paths of sound waves, any electrons' heat and a film's interfaces are left out.", "known_error": "It usually reads low, and it failed its check on films. For about 55 bulk oxide glasses at room temperature, it gave a median 0.8 of the measured value, and 0.65 to 1.1 for eight in ten. About a quarter of those were measured as diffusivities, which we multiplied by our own heat capacities. For 19 oxide and nitride films the median was 0.8 too, but that range was 0.5 to 1.6, and it predicted the changes between one laboratory's films no better than assuming none. In–Zn and In–Ga–Zn oxides read 0.45 to 0.75, and no oxide of Hf or Zr could be checked. Other temperatures are nearly unchecked, and the cold values can be much lower still, as Si₃N₄'s was at 100 K.", "cautions": ["Some of these results are doubtful; see the notes after them."], "at_300_k_w_per_m_k": 0.738, "along_x_y_and_z_at_300_k_w_per_m_k": [0.74, 0.749, 0.726], "by_temperature_w_per_m_k": {"100 K": 0.361, "150 K": 0.496, "200 K": 0.602, "250 K": 0.681, "300 K": 0.738, "400 K": 0.81, "500 K": 0.85, "600 K": 0.874}, "notes_on_the_results": {"cautions": ["In this cell, some interpolated modes away from Γ are imaginary, and are left out."]}}, "dielectric_response": {"method": "Perturbation theory in r²SCAN+rVV10 by our DFT code, on a shifted 2×2×2 mesh, with the ions' part from the harmonic modes at Γ. One soft mode can dominate that part in a cell.", "known_error": "These weren't themselves checked against measurements. In 356 oxide cells both constants were a median 2% above those of a method in VASP, whose static constant erred by about 25% against measured oxides. That one was 1.6 to 1.8 times too high for five of nine films with much La or Zr, and only 0.4 to 0.6 of the four highest measured constants, those of Nb₂O₅, SrTa₂O₆, LaLuO₃ and a bismuth borate.", "electronic_dielectric_constant": 4.1, "static_dielectric_constant": 20.5, "mean_born_charges_e": {"Ba": 2.87, "Hf": 4.83, "O": -2.44}}, "run_times": ["r²SCAN+rVV10 relaxation, perturbation theory with a field and Allen–Feldman sums in our DFT code (101 atoms): 871 s on 16 vCPUs (AMD EPYC)."]}